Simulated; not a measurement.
{"formula": "YZn3Mn4O12", "space_group": "Im-3", "property": "optical response and colour of a metal", "method": {"name": "r²SCAN+U (U = 1.7 eV on Mn)", "program": "dft", "known_error": "In our tests on 21 metals, its reflectance near 633 nm missed the measured one by 4 percentage points in the median, but by 19 to 28 in copper, TiN and AuAl₂, and in an earlier test by 38 in VN."}, "notes": ["The spectrum is that of independent particles, without local fields or spin–orbit coupling. The free electrons' damping isn't calculated, but taken as 0.1 eV. The transitions between bands are smeared by 0.1 eV, and their lifetimes, which would smooth peaks and dips, are left out.", "A reflectance is a flat surface's at normal incidence, and the colour is that of its mirror reflection in daylight. They and ε are means over polarisations. The film is free-standing and has that mean ε, and the sunlight is AM1.5G. The sphere is far smaller than the wavelength, and a value for a range is a mean over photon energy. The dip is the lowest clear local minimum from 390 to 750 nm, and its place is only rough.", "These are the figures of the magnetic order that is given, and can change much with that order. The plasma energy and colour can be far off if the moments are false.", "The lowest plasmon is taken as the first energy at which ε₁ rises through zero with an ε₂ under 2, or under 5 if that zero is sharp.", "The remaining notes are on the crystal's structure and ground state.", "r²SCAN+U can choose the wrong magnetic order, or give one to a crystal that really has none."], "caution": "The crystal's structure or ground state is in some doubt; see the notes after the results.", "values": {"unscreened_plasma_energy_of_free_electrons_eV": 2.31, "lowest_plasmon_eV": null, "interband_onset_eV": null, "reflectance_percent": {"450 nm": 20, "550 nm": 25, "633 nm": 25, "650 nm": 25}, "permittivity_at_633_nm": {"ε1": 6.6, "ε2": 4.6}, "dip_in_reflectance": {"wavelength_nm": 440, "reflectance_percent": 20}, "interband_ε2": {"0.5 eV": 4.0, "0.75 eV": 2.5, "1 eV": 1.4, "1.25 eV": 2.1, "1.5 eV": 2.8, "2 eV": 4.7, "3 eV": 3.3, "5 eV": 5.1}, "colour_CIELAB": {"L*": 57, "a*": -1, "b*": 8, "C*": 8}, "sunlight_absorbed_by_an_opaque_piece_percent": 75, "daylight_through_a_10_nm_film_percent": 59, "absorption_of_a_small_sphere_in_water_um2_per_um3": {"400 to 700 nm": 11, "700 to 1350 nm": 4.6}, "mean_interband_ε2_from_800_to_2500_nm": 2.4}, "structure": {"cell": {"a": 7.313}, "sites": [["Y", "2a", 0, 0, 0], ["Zn", "6b", 0, 0.5, 0.5], ["Mn", "8c", 0.25, 0.25, 0.25], ["O", "24g", 0, 0.183, 0.2951]], "relaxed_in": "r²SCAN+U (U = 1.7 eV on Mn)", "starting_structure": "a calculated one from the Open Quantum Materials Database"}, "ground_state": {"method": "r²SCAN+U", "program": "dft", "energy_above_hull_meV_per_atom": 89, "magnetic_order": "ferromagnetic"}, "notes_on_the_results": {"notes": ["The mean ε₁ first rises through zero at 0.85 eV, but with an ε₂ of 2.7 that is too damped to count as a plasmon. With such a loss a zero counts only if its width is under a fifth of its energy, and this one's width is 0.29 eV, which depends on the assumed damping. The mean ε has no plasmon up to 24 eV.", "Up to 8 eV, the mean ε₂ of the transitions between bands has local peaks of 5.0 at 2.2 eV and 6.8 at 4.6 eV. It is already over 1 at 0.3 eV, the lowest energy that is looked at, so no onset is given.", "Between 0.5 and 5 eV, a small sphere of it in water absorbs with its most prominent peak at 0.74 eV, where its cross-section for each volume is 19 μm² per μm³ and ε is −2.4 + 3.8i. By 5 eV that cross-section has risen further, to 46. The sphere's plasmon needs ε₁ near −3.5 and a small ε₂.", "The remaining notes are on the crystal's structure and ground state.", "The crystal comes out as a metal with its U, which suits insulators: a U favours moments, and an order of charges or orbitals that would open a gap can be missed."]}, "run_times": {"this_property": ["r²SCAN+U single point with independent-particle optics (20 atoms, 8×8×8 k-mesh, 190 bands, k·p interpolation between the k-points, spin-polarised): 48 s on 16 vCPUs (AMD EPYC)."]}}